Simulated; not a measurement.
{"formula": "C2H6CsNO4S2", "space_group": "P2_1/c", "property": "band gap", "method": {"name": "HSE06, without phonons or spin–orbit coupling, but for the values that name the coupling", "program": "dft"}, "values": {"band_gap_eV": 7.4, "gap_type": "direct", "valence_top_at": "Γ", "conduction_bottom_at": "Γ", "least_direct_gap_eV": 7.4, "band_gap_with_spin_orbit_eV": 7.4}, "structure": {"cell": {"a": 8.23, "b": 10.515, "c": 10.56, "beta": 118.25}, "sites": [["Cs", "4e", 0.2171, 0.0188, 0.4122], ["C", "4e", 0.1005, 0.674, 0.4354], ["C", "4e", 0.4652, 0.1221, 0.133], ["O", "4e", 0.0066, 0.6459, 0.6364], ["O", "4e", 0.1186, 0.6442, 0.108], ["O", "4e", 0.3246, 0.1737, 0.6813], ["O", "4e", 0.492, 0.6853, 0.1147], ["N", "4e", 0.3388, 0.6707, 0.722], ["H", "4e", 0.0315, 0.2157, 0.1407], ["H", "4e", 0.0979, 0.5705, 0.4284], ["H", "4e", 0.2121, 0.7127, 0.4192], ["H", "4e", 0.3411, 0.0687, 0.1109], ["H", "4e", 0.4137, 0.5611, 0.315], ["H", "4e", 0.4529, 0.1652, 0.0349], ["S", "4e", 0.1371, 0.7178, 0.6087], ["S", "4e", 0.5142, 0.7457, 0.2468]], "relaxed_in": "r²SCAN+rVV10", "starting_structure": "a measured one from the Crystallography Open Database"}, "ground_state": {"method": "r²SCAN+rVV10", "program": "dft", "energy_above_hull_meV_per_atom": 210, "band_gap_eV": 6.31, "magnetic_order": "none"}, "notes_on_the_results": {"notes": ["Spin–orbit coupling doesn't change the gap in r²SCAN on this structure, and so is taken not to change HSE06's."], "on_the_method": {"known_error": "In our tests on 19 crystals other than halides to which it gave over 6 eV, HSE06 missed the measured gap, mostly an edge of absorption, by 0.65 eV on average, and was usually too narrow."}}, "run_times": {"this_property": ["HSE06 single point with band energies (64 atoms, 6 k-points, bands at 6 k-points): 29 s on 32 vCPUs (AMD EPYC).", "r²SCAN single point, 2 runs (64 atoms): 8 s (16 k-points) and 19 s (48 k-points) on 16 vCPUs (AMD EPYC).", "r²SCAN single point with band energies, 2 runs (64 atoms, 16 k-points): 13 s (bands at 5 k-points) and 41 s (bands at 62 k-points) on 16 vCPUs (AMD EPYC).", "r²SCAN+SOC single point with band energies (64 atoms, 16 k-points, with a search for the band edges over many further k-points): 43 s on 16 vCPUs (AMD EPYC).", "Together these used 49 vCPU-minutes.", "Of these, the runs added for a study of the band edges with spin–orbit coupling (methods run: r²SCAN, r²SCAN+SOC) used 33 vCPU-minutes.", "A calculation may also rest on runs that weren't added for it."]}}